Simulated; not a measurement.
{"formula": "SrRhAl4Si2", "space_group": "P4/mmm", "property": "Bader charges", "method": {"name": "r²SCAN, with Bader's analysis of the density", "program": "our DFT code", "known_error": "In our tests on over 100 crystals, our DFT code's and VASP's mean charges of an element differed by 0.01 e in the median, and by about 0.3 e at most, in perchlorates, where our DFT code's match a calculation with all the electrons."}, "notes": ["A Bader charge is not an oxidation state: in a salt it's usually smaller, and in an alloy it also counts how the atoms share the space.", "Our own script averages the atoms' charges, and gives any maximum of the density on a bond between two like atoms of a non-metal or metalloid to those atoms.", "Electrons between the atoms, as in an electride, count as an atom's unless the density has a maximum there."], "values": {"mean_charges_e": {"Sr": 1.33, "Rh": -4.3, "Al": 1.73, "Si": -1.97}, "mean_basin_volumes_Å3": {"Sr": 17.8, "Rh": 37.1, "Al": 8.4, "Si": 29.2}}, "structure": {"cell": {"a": 4.199, "c": 8.328}, "sites": [["Sr", "1a", 0, 0, 0], ["Rh", "1b", 0, 0, 0.5], ["Al", "4i", 0, 0.5, 0.334], ["Si", "2h", 0.5, 0.5, 0.1442]], "relaxed_in": "r²SCAN", "starting_structure": "a calculated one, made by putting other elements into a structure from the Materials Project or the Crystallography Open Database and relaxing it with the learned potential PET-OMat"}, "ground_state": {"method": "r²SCAN", "program": "our DFT code", "energy_above_hull_meV_per_atom": 0, "magnetic_order": "none"}, "run_times": {"this_property": ["Our DFT code, r²SCAN single point with Bader charges (8 atoms, 576 k-points): 21 s on 4 vCPUs (AMD EPYC)."]}}